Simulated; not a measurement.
{"formula": "NiSc2TiO6", "space_group": "R3", "property": "altermagnetism and spin splitting", "method": {"name": "r²SCAN+U (U = 2.4 eV on Ni and 1.4 eV on Ti)", "program": "dft", "known_error": "Its classing of a given order agreed with a second analysis for all 137 antiferromagnets in our tests, so it is as sure as the calculated order and structure."}, "notes": ["The remaining notes are on the crystal's structure and ground state.", "In our tests on oxides of divalent Mn or Ni, the gap in r²SCAN with a U was mostly too narrow, by up to 1.8 eV.", "r²SCAN+U can choose the wrong magnetic order, or give one to a crystal that really has none."], "structure": {"cell": {"a": 5.196, "c": 13.939}, "sites": [["Ni", "3a", 0, 0, 0], ["Sc", "3a", 0, 0, 0.2104], ["Sc", "3a", 0, 0, 0.7069], ["Ti", "3a", 0, 0, 0.4992], ["O", "9b", 0.0084, 0.371, 0.7697], ["O", "9b", 0.0099, 0.7124, 0.599]], "relaxed_in": "r²SCAN+U (U = 2.4 eV on Ni and 1.4 eV on Ti)", "starting_structure": "a calculated one from the Alexandria database"}, "values": {"is_altermagnet": false, "largest_spin_moment_within_a_sphere_μB": 1.69}, "ground_state": {"method": "r²SCAN+U", "program": "dft", "energy_above_hull_meV_per_atom": 24, "magnetic_order": "antiferromagnetic"}, "notes_on_the_results": {"notes": ["In the calculated order, spins are parallel out to 5.20 Å, and opposed in all of the Ni–Ni pairs at 5.53 Å and in all at 7.59 Å. The real crystal's pattern can be another.", "It isn't an altermagnet, since a translation takes one spin's atoms to the other's, which makes the two spins' bands the same at every k-point. None of the orders that were searched is one."]}}